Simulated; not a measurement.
{"formula": "Ti7MoN8", "space_group": "Fm-3m", "property": "barrier to an atom's migration", "of": {"atom": "N", "mechanism": "vacancy", "path": "the easiest"}, "method": {"name": "r²SCAN in a supercell, on paths from nudged elastic bands in the learned potential PET-MAD", "program": "The DFT code, with UPET 0.3.1 and ASE 3.30 for the paths"}, "notes": ["The barrier is the least energy, above the lowest form of one isolated vacancy, at which the hops that were found join into an endless path. The energy to make the vacancy, its binding to other defects, and zero-point motion are left out.", "The supercell has 64 atoms and repeats every 8.5 Å, with the crystal's lattice held. The vacancy is neutral, since the crystal is a metal.", "The potential's own values and the size corrections come from structures that the learned potential PET-MAD relaxed and DFT didn't. The potential was trained on r²SCAN.", "Each energy has its own size correction, for the strain between the defect and its periodic copies, which the potential finds in a cell of 256 atoms.", "The limiting hop is that of DFT's path, and needn't be the one that sets the potential's own barrier.", "An element's sites are numbered in the order in which the structure lists them.", "Fixed settings of the search for hops, unless a run says otherwise: BFGS relaxes the defect's forms to 0.015 eV/Å or for 150 steps, whichever comes first. A band starts with 5 to 9 images between its ends, and has springs of 1 eV/Å² and the improved tangent. FIRE moves it to 0.3 eV/Å or for 25 steps, and then, with its top image climbing and looser limits for the others, to 0.04 eV/Å or for 80 steps. A band that passes a resting place is split there. A top image that hasn't settled is then moved on its own, by BFGS. A hop is given up if its ends relax to other places, if over 0.12 eV/Å is left on its top image, or if an atom jumps over 2.2 Å between images. In a larger cell BFGS relaxes each form and saddle to 0.01 eV/Å or for 110 steps, with a saddle kept from moving along its band. Any band still running 120 minutes into the search is stopped, and so is any relaxation at 180 minutes.", "Fixed settings of DFT's correction of a hop: it takes up to 10 quasi-Newton steps, which start from the potential's force constants and move no atom over 0.2 Å. They end once the next is predicted to change the energy by under 0.02 eV, or 0.06 after the last that is allowed, and that change is added. A saddle whose first forces reach 0.15 eV/Å (rms) is also tested by a step off it, if any step is left."], "caution": "Some of these results are doubtful; see the notes after them.", "structure": {"cell": {"a": 8.484}, "sites": [["Ti", "4a", 0, 0, 0], ["Ti", "24d", 0, 0.25, 0.25], ["Mo", "4b", 0.5, 0.5, 0.5], ["N", "8c", 0.25, 0.25, 0.25], ["N", "24e", 0.2448, 0, 0]], "relaxed_in": "r²SCAN", "starting_structure": "an ordered model of a disordered alloy, made by putting other elements into a structure from the Materials Project or the Crystallography Open Database and relaxing it with the learned potential PET-OMat"}, "values": {"barrier_eV": 3.48, "path_crosses_the_crystal": "in all three directions", "hops_calculated_in_DFT": [{"between": "N2 and N2", "length_Å": 2.94, "direction": "along ⟨110⟩", "saddle_above_the_lowest_form_eV": 2.89}, {"between": "N2 and N1", "length_Å": 3.0, "direction": "along ⟨110⟩", "saddle_above_the_lowest_form_eV": 3.48}, {"between": "N2 and N2", "length_Å": 3.06, "direction": "along ⟨110⟩", "saddle_above_the_lowest_form_eV": 3.57}], "neighbours_of_the_moving_atom": {"at_the_limiting_saddle": "2 Ti at 1.82 Å and 1 Mo at 2.08 Å", "nearest_other_atom_there": "Ti at 2.27 Å", "nearest_Ti_there_had_they_not_moved": "1.54 Å", "nearest_Ti_when_it_is_on_its_lattice_site": "6 at 2.12 Å"}, "size_correction_in_the_barrier_eV": 0.0, "by_the_learned_potential_alone": {"barrier_eV": 3.59, "energies_along_the_limiting_hop_without_size_correction_eV": [0.0, 0.37, 3.0, 3.79, 2.95, 0.94, 0.73], "limiting_hop_bows_by_Å": 0.2}}, "ground_state": {"method": "r²SCAN", "program": "dft", "energy_above_hull_meV_per_atom": 29, "magnetic_order": "none"}, "notes_on_the_results": {"notes": ["In PET-MAD the perfect supercell is slightly unstable: relaxed from small random shifts, its atoms end up to 0.13 Å from their sites, and its energy falls by 5.5 meV per atom, or 0.35 eV in all. The hops are those of the distorted supercell, with one of each kind standing for the rest.", "As the potential relaxes it, without DFT, the vacancy is lowest at N2. It is 0.70 eV higher at N1.", "On the potential's vacancy and saddle, r²SCAN found forces of 0.29 eV/Å (rms). Relaxing them in r²SCAN moved atoms by up to 0.10 Å. That took 2 steps for the vacancy and 3 steps for the saddle.", "The potential's own barrier is rough, as any over 3 eV is, since a potential learns few cells that are so squeezed.", "In the supercell the potential has 3.70 eV for the saddle that limits its own easiest path, and on the same structures, with no atom moved, a second potential, PET-OMat, has 3.44 eV.", "The search follows a limited number of forms and hops, and can miss a lower path. Of 7 candidate hops, 3 were followed to a saddle."]}, "run_times": {"this_property": ["The learned potential PET-MAD, relaxations and nudged elastic bands for a vacancy's hops (63 atoms, at least 3 paths, minima and saddles relaxed again with 255 atoms): 2.9 min on 16 vCPUs (Intel Xeon).", "The learned potential PET-MAD, finite-difference Hessian to precondition DFT's steps, 4 runs (63 atoms): 46 to 63 s each on 4 vCPUs (AMD EPYC), summing to 3.6 min.", "r²SCAN single point, 27 runs (63 atoms, 5×5×5 k-mesh): 91 s to 3.1 min each on 16 vCPUs, summing to 70 min.", "Together these used 20 vCPU-hours."]}}